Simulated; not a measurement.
{"formula": "TlCuOsO5", "space_group": "C2/c", "property": "magnetic ground state among collinear orders", "method": {"name": "r²SCAN+U (U = 3 eV on Cu)", "program": "dft", "known_error": "It can choose the wrong order, or give one to a crystal that really has none, and on three antiferromagnets of divalent Cu in our tests, r²SCAN with a U made the strongest coupling 1.3 to 1.9 times the measured one. Its competing phases and elements may have used any of our builds. Put on one zero, their energies agreed within 0.13 meV per atom in nine of ten, but about one magnetic run in fifty ended in another state."}, "notes": ["The moments are spins alone, and a site's is that within a sphere whose radius is about 0.4 of its atom's shortest bond.", "A label such as O2 counts that element's sites, in the structure's order.", "The values with spin–orbit coupling rest on a further run, with no atom moved and the spins started along c. All the others leave it out."], "caution": "Some of these results are doubtful; see the notes after them.", "values": {"magnetic_order": "antiferromagnetic", "kind_of_order_is_decided_in_this_method": true, "net_moment_μB_per_formula_unit": 0.0, "site_moments_μB": {"Cu": [0.33, -0.33], "O2": [0.06, -0.06]}, "with_spin_orbit": {"sizes_of_spin_moments_μB": {"Cu": 0.37}}, "without_it_on_the_same_k_points": {"sizes_of_spin_moments_μB": {"Cu": 0.34}}, "list_of_orders": [{"order": "the ground state's order (spins opposed in all of the Cu–Cu pairs at 3.91 Å and all at 5.15 Å)", "energy_meV_per_magnetic_atom": -2.8}, {"order": "no moments", "energy_meV_per_magnetic_atom": 0}]}, "structure": {"cell": {"a": 7.293, "b": 9.449, "c": 7.353, "beta": 120.21}, "sites": [["Tl", "4e", 0, 0.3221, 0.25], ["Cu", "4e", 0, 0.6937, 0.25], ["Os", "4a", 0, 0, 0], ["O", "4e", 0, 0.0549, 0.25], ["O", "8f", 0.0813, 0.1895, 0.5924], ["O", "8f", 0.2191, 0.4544, 0.878]], "relaxed_in": "r²SCAN+U (U = 3 eV on Cu)", "starting_structure": "a calculated one from the Alexandria database"}, "ground_state": {"method": "r²SCAN+U", "program": "dft", "energy_above_hull_meV_per_atom": 73}, "notes_on_the_results": {"notes": ["By their coarse meshes of k-points, the list's energies can be several meV off.", "Spins are opposed in all of the Cu–Cu pairs at 3.80 Å and in all at 5.19 Å. The spins form alternating (001) layers, 3.2 Å apart.", "This is the lowest state found from ten collinear starts. The list's distances and energies, per Cu, are from rougher runs with fewer k-points, on the structure relaxed from parallel spins. With the two compared states relaxed and with the full k-points, this state lies 7.2 meV per Cu below the state without moments.", "The electrons with a U may settle in several states, and this is the lowest that a search found in this cell.", "The crystal comes out as a metal with its U, which suits insulators: a U favours moments, and an order of charges or orbitals that would open a gap can be missed."]}}